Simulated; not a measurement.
{"material": "amorphous SiO₂/largely crystalline HfO₂ with an oxide layer of 75% B and 25% Ag", "family": "dipole layers between amorphous silica and largely crystalline hafnia", "design": {"dopant": "Ag", "codopant": "B", "share": 75}, "added_cations_1e14_per_cm2": {"Ag": 1.81, "B": 5.44}, "method": "Learned potentials made this structure. NEP89 quenched the two films, and PET-MAD relaxed them, and then, with every mass set to 25 u, melted the middle of the stack at 5000 K, held it at 3200 K for 4.5 ps, cooled it to 1400 K in 9 ps and then to 100 K, and relaxed it. r²SCAN at 500 eV (PAW, Γ point, dipole correction) then relaxed it for up to 12 steps, towards 0.12 eV/Å. Atoms tagged 0 stayed where the potentials put them, and those tagged 2 moved as one body. The undoped stacks' and crystalline oxides' values were calculated beforehand in the DFT code, with the same PAW files. A threshold shift is the vacuum step of a blank, which is the same stack with a layer of HfO₂, less this stack's.", "check_against_measurements": "This method missed its check: for six elements, differences between mean shifts were 0.32 V off, where 0.25 was allowed and predicting no change gives 0.44. That supports a large change's direction, and not its size. The other quantities are unchecked. No measured shift was compared for Ag. No measured shift was compared for B.", "limits": "There is no silicon channel, gate metal or fixed charge, and the layer was put at the interface by hand. The potentials have no explicit long-range electrostatics. PET-MAD's energies favour large dipoles more than r²SCAN's do, so it probably exaggerates differences between layers. The slab's free faces can set its gap. The melt's height is fixed by an assumed volume for each oxide, which the added thickness mostly repeats.", "note": "This is one small glass. Its step scatters from glass to glass by 0.6 to 1.2 V, depending on the layer, so only the mean of many is a prediction. A state's shares are as the DFT code divides it among the atoms, and another division would give other shares.", "zero_of_the_shifts": "The blank only adds HfO₂ to HfO₂, which should shift nothing, yet its vacuum step lies 0.26 ± 0.05 V from that of the stack with no layer, for an unknown cause. So the zero of these shifts is unsure by about that much, and those from the blank were mostly more negative than the measured ones.", "threshold_shift_of_all_cells_V": {"mean": -0.613, "standard_error": 0.095, "cells": 127, "mean_from_the_stack_with_no_layer": -0.352}, "r2SCAN": {"vacuum_step_hafnia_less_silica_eV": -1.242, "slab_gap_eV": 3.731, "highest_filled_state_shares": {"O": 0.43, "Si": 0.03, "Hf": 0.0, "Ag": 0.54, "B": 0.0}, "lowest_empty_state_shares": {"O": 0.4, "Si": 0.0, "Hf": 0.59, "Ag": 0.0, "B": 0.0}, "threshold_shift_V": -0.181, "largest_force_left_eV_per_angstrom": 0.071, "dopants": {"Ag": {"effective_coordination_number": 2.86, "oxygen_bond_angstrom": 2.212, "share_of_its_oxygens_on_Si": 0.67, "share_of_its_oxygens_on_Hf": 0.33}, "B": {"effective_coordination_number": 2.95, "oxygen_bond_angstrom": 1.372, "share_of_its_oxygens_on_Si": 0.21, "share_of_its_oxygens_on_Hf": 0.57}}, "Si_O_Si_bridges": 46, "oxygens_on_one_Si": 4, "O_O_bonds": 0}, "structure_from_the_learned_potentials": {"cell_angstrom": [10.5, 10.5, 29.0], "elements": "O O Si O O O O O O Si Si O Si Si Si O O O Si O O O Si O O O Si Si O O Si O O O Si O Si O O Si O O O O O Si O Si O Si Si O O Si Si Si O O O O O Si O O O O Si Si O O O O Hf Hf O Hf O O Hf O Hf O O Hf Hf O Hf O Hf O O O O O O Hf O O O O O Hf O Hf O O Hf Hf O O Hf O O O O O O O O O Hf O O O O Hf O O Hf Hf Hf O O Hf O Hf Hf O O O O O Hf O O Ag O O O O O O B B Ag O B O B O B B", "tags": "100001000111110101000100000111101001000111011101100111001001000100101010111212121111222121222211111122111121212122212122121122121111222222221122111111111111111111", "positions_angstrom": [[5.396, 4.145, 10.416], [2.27, 1.735, 8.63], [4.449, 5.534, 6.432], [8.019, 7.15, 5.44], [8.524, 3.012, 6.664], [9.898, 5.412, 10.546], [5.318, 6.712, 5.692], [0.569, 9.319, 8.88], [6.514, 10.289, 7.93], [2.709, 0.716, 9.845], [2.004, 7.998, 11.924], [5.789, 8.551, 9.952], [0.363, 2.829, 12.981], [0.685, 0.131, 12.173], [6.81, 8.898, 8.748], [9.547, 2.797, 13.946], [5.598, 1.404, 6.067], [8.319, 9.048, 9.373], [6.651, 0.181, 6.332], [6.735, 7.722, 7.638], [9.37, 0.597, 8.084], [4.069, 1.064, 13.635], [8.494, 4.187, 7.777], [1.124, 5.967, 8.555], [9.398, 8.479, 7.131], [2.342, 7.92, 7.409], [1.857, 1.486, 7.042], [9.452, 3.831, 10.432], [3.903, 1.147, 10.858], [2.044, 6.713, 12.98], [6.457, 3.535, 11.515], [7.057, 4.287, 8.477], [3.907, 4.968, 12.705], [2.818, 5.676, 6.338], [5.484, 4.293, 8.822], [1.396, 4.078, 13.29], [4.62, 2.615, 6.565], [8.17, 0.663, 5.895], [8.886, 5.684, 7.361], [5.083, 8.456, 11.4], [1.452, 9.256, 12.763], [5.567, 7.13, 12.198], [1.88, 10.378, 6.81], [3.475, 8.333, 11.348], [10.423, 3.003, 11.414], [0.862, 5.994, 10.14], [4.791, 5.529, 8.028], [2.328, 5.136, 12.498], [5.473, 9.904, 12.139], [1.972, 9.331, 8.044], [1.638, 6.504, 7.089], [7.952, 3.474, 10.921], [1.11, 1.401, 13.136], [5.316, 5.725, 13.016], [9.27, 1.555, 6.76], [6.573, 7.714, 6.018], [1.036, 7.498, 10.732], [0.367, 1.914, 6.483], [4.869, 4.063, 5.833], [5.979, 2.064, 12.043], [4.868, 2.918, 8.166], [9.285, 6.987, 6.478], [3.149, 9.836, 9.036], [6.461, 4.64, 12.685], [9.59, 3.572, 8.805], [6.321, 9.27, 5.545], [4.791, 0.95, 12.208], [9.541, 9.507, 8.387], [1.443, 0.442, 10.771], [3.066, 2.214, 6.245], [1.997, 5.102, 10.907], [0.346, 6.641, 6.087], [5.006, 4.436, 19.425], [8.52, 4.37, 19.466], [10.147, 0.634, 19.764], [3.272, 0.858, 22.023], [6.884, 0.602, 19.862], [8.522, 9.949, 21.544], [5.007, 9.727, 19.449], [6.771, 7.544, 23.557], [10.496, 2.05, 18.04], [6.734, 3.296, 19.773], [10.379, 3.407, 19.598], [6.704, 1.931, 18.286], [10.272, 6.105, 22.034], [3.268, 4.731, 23.508], [8.525, 3.441, 23.13], [8.451, 8.346, 17.7], [5.023, 8.692, 23.128], [5.06, 8.299, 18.092], [1.523, 7.221, 21.742], [5.021, 1.976, 21.737], [5.022, 7.224, 21.739], [3.27, 9.982, 23.491], [6.908, 8.574, 19.665], [8.514, 9.754, 19.367], [1.643, 3.203, 17.767], [5.105, 3.078, 17.808], [10.269, 1.941, 16.057], [10.41, 8.621, 19.233], [10.27, 7.544, 23.557], [3.272, 6.104, 22.034], [1.545, 0.653, 17.953], [1.628, 4.499, 19.395], [8.139, 0.388, 17.528], [8.504, 2.888, 18.005], [6.771, 6.108, 22.031], [3.351, 1.857, 17.941], [10.276, 2.291, 23.551], [1.516, 6.074, 17.931], [8.522, 8.695, 23.129], [8.496, 5.774, 17.996], [8.527, 4.7, 21.551], [1.526, 1.975, 21.732], [1.518, 9.947, 21.544], [5.001, 5.806, 17.935], [6.774, 9.987, 23.5], [3.303, 0.603, 19.854], [5.027, 9.948, 21.545], [10.277, 4.733, 23.508], [1.556, 9.872, 19.449], [3.272, 2.288, 23.557], [6.745, 5.815, 19.893], [10.263, 5.859, 19.922], [5.018, 4.697, 21.552], [5.021, 3.44, 23.132], [3.302, 3.309, 19.589], [6.772, 4.734, 23.502], [3.39, 7.111, 18.115], [6.71, 7.071, 18.203], [10.177, 6.905, 18.188], [3.282, 5.861, 19.864], [8.521, 7.224, 21.74], [10.274, 0.856, 22.024], [6.772, 2.294, 23.553], [1.522, 8.691, 23.129], [6.772, 0.858, 22.026], [3.274, 7.541, 23.56], [10.271, 9.985, 23.499], [8.523, 1.975, 21.738], [3.079, 8.56, 19.53], [5.089, 0.569, 17.99], [1.525, 3.44, 23.13], [1.522, 4.696, 21.549], [9.664, 10.403, 12.021], [1.147, 7.652, 14.847], [3.452, 1.438, 15.938], [8.752, 9.556, 15.635], [6.522, 7.295, 16.166], [2.462, 8.637, 16.884], [8.162, 1.306, 15.274], [4.101, 7.454, 15.856], [5.406, 6.964, 15.533], [9.348, 2.049, 15.092], [7.675, 10.187, 12.294], [5.4, 6.013, 14.568], [3.442, 8.712, 15.939], [3.788, 9.704, 15.076], [9.012, 8.471, 16.416], [9.96, 7.548, 16.177], [3.73, 0.608, 14.933], [8.341, 0.254, 16.158]]}, "structure_after_r2SCAN": {"cell_angstrom": [10.5, 10.5, 29.0], "elements": "O O Si O O O O O O Si Si O Si Si Si O O O Si O O O Si O O O Si Si O O Si O O O Si O Si O O Si O O O O O Si O Si O Si Si O O Si Si Si O O O O O Si O O O O Si Si O O O O Hf Hf O Hf O O Hf O Hf O O Hf Hf O Hf O Hf O O O O O O Hf O O O O O Hf O Hf O O Hf Hf O O Hf O O O O O O O O O Hf O O O O Hf O O Hf Hf Hf O O Hf O Hf Hf O O O O O Hf O O Ag O O O O O O B B Ag O B O B O B B", "tags": "100001000111110101000100000111101001000111011101100111001001000100101010111212121111222121222211111122111121212122212122121122121111222222221122111111111111111111", "positions_angstrom": [[5.437, 4.242, 10.424], [2.27, 1.735, 8.63], [4.449, 5.534, 6.432], [8.019, 7.15, 5.44], [8.524, 3.012, 6.664], [10.022, 5.462, 10.559], [5.318, 6.712, 5.692], [0.569, 9.319, 8.88], [6.514, 10.289, 7.93], [2.768, 0.739, 9.823], [2.034, 8.077, 11.938], [5.784, 8.609, 9.959], [0.489, 2.961, 12.9], [0.701, 0.214, 12.153], [6.81, 8.898, 8.748], [9.657, 3.17, 13.808], [5.598, 1.404, 6.067], [8.319, 9.038, 9.366], [6.651, 0.181, 6.332], [6.735, 7.722, 7.638], [9.37, 0.597, 8.084], [4.134, 1.48, 13.451], [8.494, 4.187, 7.777], [1.124, 5.967, 8.555], [9.398, 8.479, 7.131], [2.342, 7.92, 7.409], [1.857, 1.486, 7.042], [9.545, 3.901, 10.415], [4.018, 1.238, 10.726], [2.048, 6.807, 12.991], [6.55, 3.682, 11.501], [7.057, 4.287, 8.477], [4.032, 5.189, 12.812], [2.818, 5.676, 6.338], [5.484, 4.293, 8.822], [1.597, 4.122, 13.217], [4.62, 2.615, 6.565], [8.17, 0.663, 5.895], [8.886, 5.684, 7.361], [5.129, 8.581, 11.434], [1.437, 9.332, 12.757], [5.683, 7.3, 12.25], [1.88, 10.378, 6.81], [3.524, 8.442, 11.43], [10.566, 3.052, 11.325], [0.974, 6.057, 10.15], [4.791, 5.529, 8.028], [2.466, 5.275, 12.506], [5.506, 10.055, 12.122], [1.972, 9.331, 8.044], [1.638, 6.504, 7.089], [8.05, 3.641, 10.939], [1.066, 1.469, 13.15], [5.466, 5.899, 13.086], [9.27, 1.555, 6.76], [6.573, 7.714, 6.018], [1.126, 7.576, 10.702], [0.367, 1.914, 6.483], [4.869, 4.063, 5.833], [6.132, 2.167, 11.925], [4.868, 2.918, 8.166], [9.285, 6.987, 6.478], [3.149, 9.836, 9.036], [6.546, 4.769, 12.689], [9.59, 3.572, 8.805], [6.321, 9.27, 5.545], [4.892, 1.124, 12.086], [9.541, 9.507, 8.387], [1.552, 0.493, 10.809], [3.066, 2.214, 6.245], [2.168, 5.23, 10.901], [0.346, 6.641, 6.087], [5.296, 5.033, 19.263], [8.817, 4.974, 19.302], [10.448, 1.243, 19.591], [3.572, 1.491, 21.849], [7.172, 1.221, 19.704], [8.822, 10.583, 21.371], [5.306, 10.332, 19.273], [7.071, 8.178, 23.384], [10.792, 2.64, 17.881], [7.022, 3.907, 19.604], [10.675, 4.013, 19.436], [6.996, 2.545, 18.12], [10.572, 6.739, 21.861], [3.568, 5.365, 23.334], [8.825, 4.074, 22.957], [8.726, 8.924, 17.554], [5.323, 9.326, 22.955], [5.363, 8.901, 17.899], [1.823, 7.855, 21.568], [5.321, 2.61, 21.564], [5.322, 7.857, 21.566], [3.57, 10.615, 23.317], [7.186, 9.182, 19.512], [8.795, 10.342, 19.223], [1.916, 3.806, 17.582], [5.387, 3.679, 17.644], [10.423, 2.397, 15.928], [10.719, 9.23, 19.031], [10.57, 8.177, 23.383], [3.572, 6.738, 21.861], [1.846, 1.248, 17.778], [1.91, 5.112, 19.215], [8.369, 0.927, 17.43], [8.801, 3.481, 17.857], [7.071, 6.741, 21.858], [3.645, 2.453, 17.769], [10.576, 2.924, 23.377], [1.814, 6.686, 17.748], [8.822, 9.329, 22.956], [8.802, 6.361, 17.834], [8.827, 5.333, 21.378], [1.826, 2.609, 21.559], [1.818, 10.581, 21.37], [5.298, 6.398, 17.776], [7.074, 10.621, 23.327], [3.597, 1.225, 19.678], [5.328, 10.582, 21.371], [10.577, 5.367, 23.335], [1.85, 10.486, 19.289], [3.572, 2.921, 23.384], [7.043, 6.427, 19.722], [10.562, 6.481, 19.741], [5.318, 5.331, 21.378], [5.322, 4.074, 22.959], [3.579, 3.928, 19.418], [7.073, 5.368, 23.329], [3.695, 7.697, 17.963], [7.005, 7.665, 18.036], [10.471, 7.508, 17.993], [3.577, 6.479, 19.698], [8.821, 7.858, 21.566], [10.574, 1.49, 21.851], [7.072, 2.927, 23.38], [1.822, 9.325, 22.955], [7.072, 1.492, 21.852], [3.575, 8.175, 23.387], [10.572, 10.619, 23.326], [8.824, 2.609, 21.564], [3.377, 9.182, 19.341], [5.384, 1.171, 17.823], [1.825, 4.074, 22.957], [1.822, 5.33, 21.376], [9.694, 10.482, 11.89], [1.582, 8.252, 14.903], [3.724, 1.973, 15.775], [8.903, 10.113, 15.485], [6.844, 7.772, 15.987], [2.821, 9.183, 16.68], [8.24, 1.866, 15.241], [4.441, 7.94, 15.645], [5.719, 7.349, 15.419], [9.461, 2.522, 15.001], [7.725, 10.267, 12.264], [5.672, 6.236, 14.626], [3.847, 9.219, 15.773], [4.243, 10.238, 14.985], [9.232, 9.025, 16.241], [10.17, 8.107, 15.973], [3.996, 1.108, 14.8], [8.494, 0.785, 16.061]]}, "run_times": ["melt and quench of 2 cells with the learned potential PET-MAD, 64 runs (162 atoms): 2,825 to 5,617 s each on 4 vCPUs (AMD EPYC, Intel Xeon).", "r²SCAN relaxation, 127 runs (162 atoms): 125 to 1,172 s each on 16 vCPUs (AMD EPYC, Intel Xeon).", "HSE06 single point, 4 runs (162 atoms): 470 to 717 s each on 16 vCPUs (AMD EPYC, Intel Xeon)."]}